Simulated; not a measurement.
{"formula": "SrCaMgAs2", "space_group": "Cmc2_1", "property": "Bader charges", "method": {"name": "r²SCAN+rVV10, with Bader's analysis of the density", "program": "our DFT code", "known_error": "In our tests on over 100 crystals, our DFT code's and VASP's mean charges of an element differed by 0.01 e in the median, and by about 0.3 e at most, in perchlorates, where our DFT code's match a calculation with all the electrons."}, "notes": ["A Bader charge is not an oxidation state: in a salt it's usually smaller, and in an alloy it also counts how the atoms share the space.", "Our own script averages the atoms' charges, and gives any maximum of the density on a bond between two like atoms of a non-metal or metalloid to those atoms.", "The remaining notes are on the crystal's structure and ground state.", "The gap in r²SCAN+rVV10 is typically 20 to 30% too narrow, by our tests."], "values": {"mean_charges_e": {"Sr": 1.44, "Ca": 1.39, "Mg": 1.56, "As": -2.19}, "mean_basin_volumes_Å3": {"Sr": 21.1, "Ca": 14.3, "Mg": 7.0, "As": 44.5}}, "structure": {"cell": {"a": 4.376, "b": 16.999, "c": 7.066}, "sites": [["Sr", "4a", 0, 0.1994, 0], ["Ca", "4a", 0, 0.0282, 0.309], ["Mg", "4a", 0, 0.404, 0.1455], ["As", "4a", 0, 0.1695, 0.5476], ["As", "4a", 0, 0.4419, 0.519]], "relaxed_in": "r²SCAN+rVV10", "starting_structure": "a calculated one, made by putting other elements into a structure from the Materials Project or the Crystallography Open Database and relaxing it with the learned potential PET-OMat"}, "ground_state": {"method": "r²SCAN+rVV10", "program": "our DFT code", "energy_above_hull_meV_per_atom": 0, "magnetic_order": "none"}, "run_times": {"this_property": ["Our DFT code, r²SCAN+rVV10 single point with Bader charges (10 atoms, 162 k-points): 25 s on 4 vCPUs (AMD EPYC)."]}}